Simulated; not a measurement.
{"formula": "BaMnO3", "space_group": "P6_3/mmc", "property": "effective masses", "method": {"name": "r²SCAN+U without spin–orbit coupling or phonons, as the bare bands' conductivity masses, averaged over each edge's carriers at 300 K", "program": "The DFT code and BoltzTraP2 26.3.1"}, "notes": ["A carrier's mass is the harmonic mean over directions.", "The distance to the next band is the least at one k-point, among the states within 0.1 eV of the edge.", "The masses are averaged over magnetic domains.", "The moments are held in their order, which a real crystal may have lost at 300 K. Another order, even of nearly the same energy, can halve or double a heavy mass.", "These masses can depend strongly on the U, and with the same U two codes differed by a quarter in one of our tests. Real carriers in such a crystal may hop as small polarons, which are left out.", "The remaining notes are on the crystal's structure and ground state.", "In our tests on oxides, the gap in r²SCAN with a U missed measured ones by 0.5 eV on average, and was about as often too wide as too narrow.", "r²SCAN+U can choose the wrong magnetic order, or give one to a crystal that really has none."], "caution": "Some of these results are doubtful; see the notes after them.", "structure": {"cell": {"a": 5.715, "c": 4.842}, "sites": [["Ba", "2c", "1/3", "2/3", 0.25], ["Mn", "2a", 0, 0, 0], ["O", "6h", 0.8517, 0.7034, 0.25]], "relaxed_in": "r²SCAN+U (U = 1.7 eV on Mn)", "starting_structure": "a measured one from the Crystallography Open Database"}, "values": {"electron_mass_mₑ": 1.7, "electron_masses_by_direction_mₑ": {"in the ab plane": 2.2, "along c": 1.1}, "electron_density_of_states_mass_mₑ": 1.6, "effective_density_of_conduction_states_at_300_K_per_cm3": 5e+19, "distance_to_the_next_conduction_band_of_its_spin_eV": 0.11, "hole_mass_mₑ": 3.4, "hole_masses_by_direction_mₑ": {"in the ab plane": 3.9, "along c": 2.8}, "hole_density_of_states_mass_mₑ": 3.5, "effective_density_of_valence_states_at_300_K_per_cm3": 1.6e+20, "distance_to_the_next_valence_band_of_its_spin_eV": 0.0}, "ground_state": {"method": "r²SCAN+U", "program": "dft", "energy_above_hull_meV_per_atom": 0, "magnetic_order": "antiferromagnetic"}, "notes_on_the_results": {"notes": ["The magnetic cell is twice as large as the crystal's primitive cell. That folds the bands, so the next band can be the same one, brought from another wavevector."], "on_the_method": {"known_error": "We have no test on magnets or on bands as narrow as its holes', whose masses depend strongly on the functional and the U, and whose real carriers often hop as small polarons."}}, "run_times": {"this_property": ["r²SCAN+U single point with band energies, 6 runs (20 atoms, 144 k-points, spin-polarised): from 16 s (bands at 21 k-points) to 61 s (bands at 320 k-points) on 16 vCPUs (AMD EPYC), summing to 3.8 min.", "BoltzTraP2, band interpolation and Boltzmann transport (20 atoms, 24 bands, 398 irreducible k-points): 17 s on 4 vCPUs (Intel Xeon).", "Together these used 62 vCPU-minutes."]}}